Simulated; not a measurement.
{"formula": "Sr4BiI5", "space_group": "C2/m", "property": "point defect", "of": {"defect": "interstitial H"}, "method": {"name": "DD-RSH-CAM supercell at one k-point, with the atoms held where r²SCAN+rVV10 left them after a search in PBEsol, and corrected for its size", "program": "VASP 6.6.1, with our DFT code for the band gap and the permittivities, and pydefect 0.10.1 for the correction", "known_error": "Hydrogen's levels were 0.13 eV from measured ones on average in eight semiconductors."}, "notes": ["Charges from +1 to −1 were calculated, in a supercell of 50 atoms whose images lie 12.5 Å apart. There, at one mean-value k-point, away from Γ, VASP relaxed twelve defect structures with PBEsol, and then, with r²SCAN+rVV10, the best at each charge that the defect held. A relaxation stops, often at its first step in the second functional, once it is predicted to gain under 4 meV more in the first or 8 meV in the second, and that gain is counted. One that runs out of steps may have up to 50 meV left. The size correction (after Kumagai and Oba) uses a static permittivity of 6.2 to 8.0 by axis.", "VASP then ran DD-RSH-CAM on four of the defect's structures and on the perfect cell, with the atoms held. Those are the states that were stable in r²SCAN or might become so, and the hybrid hasn't tested any other charge. The valence-band top is the perfect cell's highest level, moved by r²SCAN's step from its k-point to the true top, and the gap of 2.7 eV is DD-RSH-CAM's by our DFT code. These values leave out spin–orbit coupling, which narrows the ground state's gap by 0.28 eV. DD-RSH-CAM's share of exact exchange falls from 100% at short range to 24% at long range, which is the inverse of the crystal's electronic permittivity, and is half way between at 0.4 Å.", "Only its likeliest places were calculated, so a lower one may have been missed. Only the nearest neighbours are listed, so longer bonds may be left out.", "The remaining notes are on the crystal's structure and ground state.", "Without spin–orbit coupling, the gap in r²SCAN+rVV10 of a compound of Pb, Bi or Po can be far wider than the real one, as it is in PbTe and Bi₂Te₃.", "With spin–orbit coupling a gap in r²SCAN+rVV10 is usually too narrow, so it needn't be nearer the real one than the gap without."], "structure": {"cell": {"a": 20.584, "b": 4.78, "c": 9.294, "beta": 106.03}, "sites": [["Sr", "4i", 0.1651, 0, 0.1063], ["Sr", "4i", 0.4955, 0, 0.7559], ["Bi", "2a", 0, 0, 0], ["I", "2c", 0, 0, 0.5], ["I", "4i", 0.3322, 0, 0.1509], ["I", "4i", 0.3278, 0, 0.6485]], "relaxed_in": "r²SCAN+rVV10", "starting_structure": "a calculated one from the Open Quantum Materials Database"}, "values": {"host_band_gap_eV": 2.7, "stable_charges": [1, -1], "transition_levels": [{"charges": "+1/-1", "above_valence_band_eV": 1.08, "below_conduction_band_eV": 1.62}]}, "ground_state": {"method": "r²SCAN+rVV10", "program": "our DFT code", "energy_above_hull_meV_per_atom": 7, "magnetic_order": "none"}, "repeats": [{"of": "the study of a defect in DD-RSH-CAM", "report": ["Our DFT code repeated one DD-RSH-CAM run for each charge that counts, on the structure that was picked from VASP's runs, with its own PAW files. Counting from the valence-band top, it has (+1/−1) at 1.08 eV (1.08 eV). VASP's values are in brackets. The gap, the step from the supercell's k-point to the true valence-band top and the permittivity weren't repeated. Our DFT code's orbitals weren't examined, so VASP's runs decide which states count."], "run_times": {"this_calculation": ["Our DFT code, DD-RSH-CAM single point, 4 runs (1 k-point): from 16 min (50 atoms) to 25 min (51 atoms, spin-polarised) on 16 vCPUs (Intel Xeon), summing to 78 min.", "pydefect, finite-size charge corrections, 2 runs: 2 s each on 4 vCPUs (Intel Xeon).", "Our DFT code, r²SCAN+rVV10 single point with band energies (10 atoms, 48 k-points, bands at 26 k-points): 10 s on 16 vCPUs (Intel Xeon).", "Together these used 21 vCPU-hours."]}}], "notes_on_the_results": {"notes": ["As the Fermi level rises through the gap, the defect's charge goes from +1 to −1. (+1/−1) lies 1.08 eV above the valence-band top and 1.62 eV below the conduction-band bottom. It takes more than one electron at once (negative U), and there the charge 0 lies 0.26 eV higher.", "Counting from the valence-band top, the study from r²SCAN+rVV10's energies, in HSE06's gap of 2.0 eV, has (+1/−1) at 0.62 eV. That puts (+1/−1) 1.36 eV below HSE06's conduction-band bottom.", "At a charge of +1, it has 1 Bi at 1.86 Å. At a charge of −1, it has 3 Sr at 2.44 to 2.48 Å."]}, "run_times": {"this_property": ["Our DFT code, r²SCAN DFPT permittivity and Born charges with their ground state (10 atoms, 36 k-points, further k-points of its own for the field's response): 2.6 min on 16 vCPUs (Intel Xeon).", "Our DFT code, RPA@r²SCAN dielectric matrix at one q-point with its ground state (10 atoms, 3 k-points, 1,833 empty bands, 150 eV screening cutoff): 2.0 min on 16 vCPUs (Intel Xeon).", "Our DFT code, DD-RSH-CAM single point (10 atoms, 30 k-points): 3.1 min on 16 vCPUs (Intel Xeon).", "Our DFT code, DD-RSH-CAM's screened stand-in single point with band energies (10 atoms, 30 k-points, bands at 1 k-point): 4.3 min on 16 vCPUs (Intel Xeon).", "Our DFT code, r²SCAN single point, 2 runs (10 atoms): 7 s (24 k-points) and 32 s (96 k-points) on 4 vCPUs.", "Our DFT code, r²SCAN single point with band energies (10 atoms, 24 k-points, bands at 74 k-points): 14 s on 16 vCPUs (Intel Xeon).", "Our DFT code, r²SCAN single point with band energies, 2 runs (10 atoms): 13 s (48 k-points, bands at 4 k-points) and 30 s (24 k-points, bands at 37 k-points) on 4 vCPUs (Intel Xeon).", "Our DFT code, HSE06 single point with band energies (10 atoms, 30 k-points, bands at 2 k-points): 2.5 min on 16 vCPUs (Intel Xeon).", "Our DFT code, r²SCAN DFPT Γ-point phonons, permittivity and Born charges with their ground state (10 atoms, 36 k-points, further k-points of its own for the field's response): 2.2 min on 16 vCPUs (Intel Xeon).", "pydefect, finite-size charge corrections, 20 runs: 2 to 3 s each on 4 vCPUs, summing to 43 s.", "Its runs, timed or not, include those on the perfect crystal, and the semilocal search for the defect's structures."]}}